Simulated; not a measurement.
{"formula": "SrIr4B4", "space_group": "P4_2/n", "property": "Bader charges", "method": {"name": "r²SCAN, with Bader's analysis of the density", "program": "our DFT code", "known_error": "In our tests on over 100 crystals, our DFT code's and VASP's mean charges of an element differed by 0.01 e in the median, and by about 0.3 e at most, in perchlorates, where our DFT code's match a calculation with all the electrons."}, "notes": ["A Bader charge is not an oxidation state: in a salt it's usually smaller, and in an alloy it also counts how the atoms share the space.", "Our own script averages the atoms' charges, and gives any maximum of the density on a bond between two like atoms of a non-metal or metalloid to those atoms.", "Electrons between the atoms, as in an electride, count as an atom's unless the density has a maximum there.", "The values leave out spin–orbit coupling."], "values": {"mean_charges_e": {"Sr": 1.43, "Ir": -0.52, "B": 0.16}, "mean_basin_volumes_Å3": {"Sr": 16.2, "Ir": 17.8, "B": 7.5}}, "structure": {"origin_choice": 2, "cell": {"a": 7.701, "c": 3.95}, "sites": [["Sr", "2a", 0.25, 0.25, 0.25], ["Ir", "8g", 0.0958, 0.6391, 0.146], ["B", "8g", 0.0291, 0.9077, 0.145]], "relaxed_in": "r²SCAN", "starting_structure": "a calculated one from the Alexandria database"}, "ground_state": {"method": "r²SCAN", "program": "our DFT code", "energy_above_hull_meV_per_atom": 0, "magnetic_order": "none"}, "run_times": {"this_property": ["Our DFT code, r²SCAN single point with Bader charges (18 atoms, 400 k-points): 25 s on 16 vCPUs (AMD EPYC)."]}}